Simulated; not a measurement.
{"formula": "Ag7TaS6", "space_group": "Pc", "property": "elastic stiffness", "method": {"name": "r²SCAN, from the stresses under small strains with the atoms relaxed, at 0 K", "program": "dft", "known_error": "In our tests of r²SCAN on semiconductors and insulators without moments, the bulk modulus was typically 6% from the measured one (167 crystals), and the shear modulus 4%, mostly too high (57)."}, "notes": ["The values leave out spin–orbit coupling.", "The remaining notes are on the crystal's structure and ground state.", "r²SCAN puts Cu's and Ag's filled d levels too high, so such a compound's gap is typically 0.6 to 1.1 eV too narrow, and can close."], "caution": "Some of these results are doubtful; see the notes after them.", "structure": {"cell": {"a": 7.75, "b": 7.264, "c": 13.249, "beta": 126.58}, "sites": [["Ag", "2a", 0, 0.0147, 0], ["Ag", "2a", 0.0302, 0.4277, 0.9606], ["Ag", "2a", 0.2802, 0.4695, 0.7588], ["Ag", "2a", 0.4436, 0.1406, 0.9361], ["Ag", "2a", 0.6183, 0.2134, 0.7972], ["Ag", "2a", 0.8293, 0.344, 0.5662], ["Ag", "2a", 0.9599, 0.0347, 0.1987], ["Ta", "2a", 0.5727, 0.2479, 0.2615], ["S", "2a", 0.4624, 0.2341, 0.3892], ["S", "2a", 0.4212, 0.0115, 0.1198], ["S", "2a", 0.443, 0.4931, 0.6381], ["S", "2a", 0.8188, 0.273, 0.0325], ["S", "2a", 0.9391, 0.2471, 0.3629], ["S", "2a", 1.0669, 0.2691, 0.7964]], "relaxed_in": "r²SCAN", "starting_structure": "a measured one from the Crystallography Open Database"}, "values": {"bulk_modulus_GPa": null, "shear_modulus_GPa": null, "young_modulus_GPa": null, "poisson_ratio": null, "elastically_stable": null, "elastic_constants_GPa": null, "density_g_per_cm3": 6.26}, "ground_state": {"method": "r²SCAN", "program": "dft", "energy_above_hull_meV_per_atom": 8, "magnetic_order": "none"}, "notes_on_the_results": {"notes": ["A strain of about 1% moves atoms by up to 0.32 Å, too far for the stresses to be taken as linear in it, so there are no reliable elastic constants. The crystal is very soft along that motion, or unstable. Atoms of the site Ag6, counting that element's sites in the structure's order, move furthest, one of them roughly along [021], under the strain ε₂ = +1%, ε₄ = −1.5% (x along a and y in the plane of a and b).", "A linear fit to the stresses all the same gives, in GPa, C₁₁ = 33.9, C₁₂ = 30.5, C₁₃ = 32.5, C₂₂ = 60.6, C₂₃ = 37.2, C₃₃ = 53.9, C₄₄ = 11.2, C₅₅ = 12.6, C₆₆ = 10.3, C₁₅ = 1.1, C₂₅ = 1.2, C₃₅ = 6.4, C₄₆ = −0.3 (atoms relaxed under strains of about 1%, x along a and y in the plane of a and b). Hill's mean of those gives a bulk modulus of 36.1 GPa and a shear modulus of 9.2 GPa. These numbers may be far off, and don't count as results.", "The remaining notes are on the crystal's structure and ground state.", "The crystal's relaxation moved far from the starting structure.", "Learned potentials relaxed some other structures of this formula and put them higher, and DFT didn't calculate them, so one may still be lower."]}, "run_times": {"this_property": ["r²SCAN relaxation in a fixed cell for the elastic constants, 8 runs (28 atoms, 36 k-points): from 65 s to 2.9 min (both of those: 7 steps) on 16 vCPUs (AMD EPYC), summing to 14 min."]}}